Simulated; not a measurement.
{"formula": "Ba2(BO3)Br", "space_group": "P-3m1", "property": "self-trapping of a carrier as a small polaron", "of": {"carrier": "electron"}, "method": {"name": "r²SCAN supercell at one k-point, searched from several distortions in PBEsol, with the carrier's self-interaction avoided by taking its energy from an orbital of the distorted, neutral cell and its forces from a run with a twentieth of it", "program": "VASP 6.6.1, with our DFT code for the permittivities", "known_error": "In 34 cases in oxides and halides, of which only three were free holes, it agreed with measurement on whether a carrier traps itself."}, "notes": ["A starting distortion around a single atom was calculated for Ba, and for no other element.", "Only a few of the crystal's bonds and sites were distorted, so a trap elsewhere isn't ruled out.", "The remaining notes are on the crystal's structure and ground state.", "The gap in r²SCAN is typically 20 to 30% too narrow, by our tests."], "structure": {"cell": {"a": 5.527, "c": 11.089}, "sites": [["Ba", "2d", "1/3", "2/3", 0.0733], ["Ba", "2d", "1/3", "2/3", 0.7019], ["B", "2c", 0, 0, 0.1322], ["O", "6i", 0.1449, 0.8551, 0.8681], ["Br", "2d", "1/3", "2/3", 0.3874]], "relaxed_in": "r²SCAN", "starting_structure": "a calculated one from the Open Quantum Materials Database"}, "values": {"trapping_energy_eV": 0.0}, "ground_state": {"method": "r²SCAN", "program": "our DFT code", "energy_above_hull_meV_per_atom": 0, "magnetic_order": "none"}, "notes_on_the_results": {"notes": ["The supercell has 56 atoms, and its images lie 11.1 Å apart. In that cell, at one mean-value k-point, away from Γ, VASP relaxed three starting distortions with PBEsol, in which none bound the electron, and then the likeliest of them with r²SCAN. In r²SCAN, at that k-point, the undistorted cell's lowest empty orbital is 45% on Ba, 37% on Br and 18% on O, counting only what lies within spheres about the atoms, which would miss much of it if it is s-like.", "No self-trapped electron was found. From the likeliest starting structure it spread too far to count as localised in both functionals, even when the forces that it exerts on the atoms were artificially increased. So the trapping energy is given as 0. A large polaron, wider than the cell, isn't ruled out."]}, "run_times": {"this_property": ["Our DFT code, r²SCAN single point (14 atoms, 36 k-points): 6 s on 4 vCPUs (Intel Xeon).", "Our DFT code, r²SCAN DFPT Γ-point phonons, permittivity and Born charges with their ground state (14 atoms, 36 k-points, further k-points of its own for the field's response): 22 s on 16 vCPUs (AMD EPYC).", "pydefect, finite-size charge corrections, 2 runs: 2 to 3 s each on 4 vCPUs (AMD EPYC)."]}}